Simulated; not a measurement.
{"title": "NH₂* → NH* + H*, at two bonded surface atoms (Ga–NH₂ and N–H) on GaN(10-10)", "sort": "decomposition of an adsorbed fragment", "process": "epitaxy on GaN from the vapour, or its doping, pretreatment or contamination", "equation": "NH₂* → NH* + H*", "surface": "GaN(10-10): the unreconstructed m-plane. It is clean but for the reacting site. The site is two bonded surface atoms (Ga and N), of which the first bears NH₂ and the second H. In the equation, * marks a group on the surface.", "series": [{"series": "decomposition of an adsorbed fragment, as the reaction changes (crystal: GaN; face: (10-10); cover of the other sites: none; site: two bonded surface atoms; other atom's group: H)", "what_changes": "the reaction", "here": "NH₂* → NH* + H*, at two bonded surface atoms (Ga–NH₂ and N–H)"}, {"series": "decomposition of an adsorbed fragment, as the crystal changes (reaction: NH₂* → NH* + H*; face: (10-10); cover of the other sites: none; site: two bonded surface atoms; other atom's group: H)", "what_changes": "the crystal", "here": "GaN, at two bonded surface atoms (Ga–NH₂ and N–H)"}, {"series": "decomposition of an adsorbed fragment, as the face changes (reaction: NH₂* → NH* + H*; crystal: GaN; cover of the other sites: none; other atom's group: H; at two bonded surface atoms (Ga–NH₂ and N–H))", "what_changes": "the face", "here": "(10-10)"}], "method": {"slab": "The slab has 6 atomic layers, and was built at the bulk's r²SCAN+rVV10 lattice constants. Its lowest two layers are held, as is the underside's ending of H. The top's reconstruction and cover were chosen, and weren't tested against others. For this record DFT relaxed all but the 48 held atoms of the slab's 116 (Ga₄₈N₄₉H₁₉), in a periodic cell of 12.71 by 10.35 Å at 90° (1.32 nm²) that is 22.5 Å high.", "dft": "Plane-wave PAW DFT in our DFT code, with a cutoff of 510 eV (around which the plane waves fade out), a 2×2 mesh of k-points shifted from Γ by 0.5 and 0.5 of a step, Gaussian smearing of 0.02 eV and a dipole correction. Structures were converged on r²SCAN+rVV10's own forces, to 0.03 eV/Å unless a doubt says otherwise, by our optimiser, in which a learned potential only chooses the next point. Each energy is then a single point with a search for lower electronic states, magnetic ones included. The values in HSE06-D3(BJ), rev-vdW-DF2, RPBE and ωB97M-V are such single points on r²SCAN+rVV10's structures, and not those methods' own minima or saddles. RPBE has no dispersion term, so can put a state that dispersion binds, as it does a large adsorbed molecule, far too high.", "search": "Paths were searched with the potential PET-MAD (PET-MAD-S 1.6, learned from r²SCAN without spin), with D3(BJ) added. From 24 choices of reacting atoms it relaxed 97 poses with the bonds half made, tried to climb from 16 of them to saddles, and drove the bonds from 10 other starts, and found 15 paths, repeats included. The choices were of these sorts: the group's H moves to a surface N atom that is three or more bonds from its site, and its N atom bonds to a surface N atom that is bonded to its site; the group's H moves to a surface N atom that is three or more bonds from its site, and its N atom bonds to a surface Ga atom that is two bonds from its site; the group's H moves to a surface N atom that is three or more bonds from its site, and its N atom bonds to a surface N atom that is three or more bonds from its site; the group's H moves to a surface Ga atom that is two bonds from its site, and its N atom bonds to a surface N atom that is bonded to its site; the group's H moves to a surface Ga atom that is two bonds from its site, and its N atom bonds to a surface N atom that is three or more bonds from its site; the group's H moves to a surface Ga atom that is two bonds from its site, and its N atom bonds to a surface Ga atom that is two bonds from its site. 2 of the lowest paths were then tried in DFT. The record gives one that runs downhill from the gas if there is one, and otherwise the lowest, preferring those without side reactions. Each saddle has a negative curvature in DFT, and was followed down on both sides. A lower path, or another reaction altogether, may exist.", "zero_point_terms": "They are harmonic, from the vibrations of 10 atoms at and around the reacting bonds, with all the others held. Each is for r²SCAN+rVV10's own states, and needn't suit a method whose value is between others.", "warnings": "The optimiser's points go through the program's interface for dynamics, which can warn of a trajectory's energy whenever the search jumps to an unrelated structure. A real change of electronic state at a given structure shows against its single point, and is then listed as a doubt."}, "known_errors": ["This sort of step missed our check against measurements. Against a barrier that we estimated from the measured lifetime of SiH₃ on Si(001) and an assumed prefactor, with zero-point terms added and the lowest of our mechanisms, r²SCAN+rVV10 was 0.34 eV too low (36% of its size). On the same structures the error was 0.34 eV (37%) in HSE06-D3(BJ), 0.53 eV (56%) in rev-vdW-DF2, 0.40 eV (43%) in RPBE.", "In 94 random steps of this kind, a second search with two to four times the tries found a path more than 0.1 eV lower, or one with no barrier, in 6, where barriers averaged 1.0 eV. Six slower ones hadn't ended, and neither search can find a mechanism that wasn't among its routes.", "On our structures, mostly of non-metals, VASP's single points repeated 133 of r²SCAN+rVV10's barriers to 0.008 eV on average (1% of their mean size), and 159 reaction energies to 0.012 eV (1%). A finer k-mesh moved such values by under 0.01 eV on average (under 1%), and by 0.17 eV at most.", "Energies are electronic ones, extrapolated to no smearing, with no zero-point, thermal or entropy terms and no spin–orbit coupling. They hold for this slab and coverage, and the slab's size wasn't varied for this case."], "doubts": ["Some of these results are doubtful; see the notes after them."], "reacting_bonds": {"site_and_mechanism": "the group's H moves to a surface N atom that is three or more bonds from its site, and its N atom bonds to a surface Ga atom that is two bonds from its site", "bonds_to_form": ["H116–N5", "N114–Ga1"], "bonds_to_break": ["N114–H116"]}, "outcome": "One saddle was found on the path.", "values": [{"quantity": "barrier", "definition": "The energy of the saddle less that of the surface before the step. The path itself starts 0.08 eV above the latter, and no barrier between those two was calculated.", "eV": {"r²SCAN+rVV10": 1.52, "HSE06-D3(BJ)": 1.55, "rev-vdW-DF2": 1.45, "RPBE": 1.52, "ωB97M-V": 1.69}, "agreement": "The slab's 4 methods with dispersion span 0.24 eV, or 16% of r²SCAN+rVV10's value.", "zero_point_term_to_add_eV": {"r²SCAN+rVV10": -0.14}}, {"quantity": "reverse barrier", "definition": "The energy of the saddle less that of the path's end.", "eV": {"r²SCAN+rVV10": 1.13, "HSE06-D3(BJ)": 1.16, "rev-vdW-DF2": 1.09, "RPBE": 1.15, "ωB97M-V": 1.29}, "agreement": "The slab's 4 methods with dispersion span 0.20 eV, or 18% of r²SCAN+rVV10's value.", "zero_point_term_to_add_eV": {"r²SCAN+rVV10": -0.12}}, {"quantity": "reaction energy", "definition": "The energy of the path's end less that of the surface before the step. It's negative where the step releases energy. The product is the minimum in which this path ends, and may not be the lowest.", "eV": {"r²SCAN+rVV10": 0.39, "HSE06-D3(BJ)": 0.39, "rev-vdW-DF2": 0.36, "RPBE": 0.37, "ωB97M-V": 0.4}, "agreement": "The slab's 4 methods with dispersion agree on the sign, and span 0.04 eV, or 10% of r²SCAN+rVV10's value. RPBE, without dispersion, has the same sign as r²SCAN+rVV10.", "zero_point_term_to_add_eV": {"r²SCAN+rVV10": -0.02}}], "rate_constants": {"about": "log₁₀ of rates in s⁻¹ over one saddle at one site, by harmonic transition-state theory. Each takes its method's energies, and r²SCAN+rVV10's quantum vibrations of the atoms that the zero-point terms cover, with those under 50 cm⁻¹ raised to that. The spread is that of the methods with dispersion. It isn't the whole error, since tunnelling, other paths, anharmonic motion and the other atoms' entropy are left out. None is given where a barrier is too low for the theory, or from a molecule that the method binds by under 3kT. They haven't been checked against measurements, and aren't rates of growth or etching.", "tables": [{"of": "From the surface before the step over the saddle.", "rates": [{"celsius": 700, "log10_per_second": {"r²SCAN+rVV10": 5.6, "HSE06-D3(BJ)": 5.4, "rev-vdW-DF2": 5.9, "RPBE": 5.5, "ωB97M-V": 4.7}, "spread_in_decades": 1.2}, {"celsius": 900, "log10_per_second": {"r²SCAN+rVV10": 6.8, "HSE06-D3(BJ)": 6.7, "rev-vdW-DF2": 7.1, "RPBE": 6.8, "ωB97M-V": 6.1}, "spread_in_decades": 1.0}, {"celsius": 1100, "log10_per_second": {"r²SCAN+rVV10": 7.7, "HSE06-D3(BJ)": 7.6, "rev-vdW-DF2": 8.0, "RPBE": 7.7, "ωB97M-V": 7.1}, "spread_in_decades": 0.9}]}, {"of": "Backwards from the path's end over the saddle.", "rates": [{"celsius": 700, "log10_per_second": {"r²SCAN+rVV10": 7.6, "HSE06-D3(BJ)": 7.5, "rev-vdW-DF2": 7.8, "RPBE": 7.5, "ωB97M-V": 6.8}, "spread_in_decades": 1.0}, {"celsius": 900, "log10_per_second": {"r²SCAN+rVV10": 8.5, "HSE06-D3(BJ)": 8.4, "rev-vdW-DF2": 8.7, "RPBE": 8.4, "ωB97M-V": 7.9}, "spread_in_decades": 0.8}, {"celsius": 1100, "log10_per_second": {"r²SCAN+rVV10": 9.2, "HSE06-D3(BJ)": 9.1, "rev-vdW-DF2": 9.3, "RPBE": 9.1, "ωB97M-V": 8.6}, "spread_in_decades": 0.7}]}]}, "notes": ["The search met a form of the surface 0.08 eV below the one that it began from, and energies count from the lower. A state that doesn't share that form may be too high by about as much.", "Where two minima follow each other on the path, the saddle between them wasn't located. They can differ in conformation or in bonding.", "A separate search over sites and conformers found no product of this equation alone that lies more than 0.05 eV below this path's."], "states": {"about": "All of these are r²SCAN+rVV10's, unless a key names another method. An atom's number is its place in the cell, and a bonded neighbour is any atom within about 1.3 times the sum of the covalent radii, which at a saddle can be a mere contact. Energies count from the surface before the step, with any arriving gas far away. An imaginary wavenumber is from DFT's curvature along a direction that the optimiser's model gave, so its size is a lower limit. Stiff vibrations are the harmonic ones above 1300 cm⁻¹, of the atoms around the reacting bonds alone. A slab's gap and edges are those of the whole thin slab at its k-points, surface states and underside included, so they aren't the material's own. Those points omit Γ, so they can overstate even the slab's gap, and serve only to compare states. The dipole is the whole cell's, and is positive where its positive end is on top.", "in_order": [{"state": "the surface before the step", "is": "a minimum", "energy_eV": 0.0, "lengths_Å": {"H116–N5": 5.47, "N114–Ga1": 4.99, "N114–H116": 1.02}, "stiff_vibrations_per_cm": [1560, 3441, 3537], "bonded_neighbours_Å": {"Ga1": "N5 1.82, N22 1.90, N21 1.91", "N5": "Ga1 1.82, Ga26 1.88, Ga25 1.90", "N114": "H116 1.02, H115 1.02, Ga2 2.02, Ga3 2.15", "H116": "N114 1.02"}, "bader_charges_e": {"Ga1": 1.54, "N5": -1.6, "N114": -1.27, "H116": 0.37}, "gap_eV": {"r²SCAN+rVV10": 2.52, "HSE06-D3(BJ)": 3.35}, "band_edges_from_the_vacuum_eV": {"r²SCAN+rVV10": {"highest_filled": -5.25, "lowest_empty": -2.73}, "HSE06-D3(BJ)": {"highest_filled": -5.68, "lowest_empty": -2.33}}, "dipole_e_Å": 0.55}, {"state": "the path's start", "is": "a minimum", "energy_eV": 0.08, "lengths_Å": {"H116–N5": 4.69, "N114–Ga1": 3.59, "N114–H116": 1.01}, "other_bonds_since_the_reactants": "Ga3–N114 parted"}, {"state": "intermediate 1", "is": "a minimum", "energy_eV": 0.0, "lengths_Å": {"H116–N5": 3.29, "N114–Ga1": 2.14, "N114–H116": 1.02}, "other_bonds_since_the_reactants": "Ga3–N114 parted"}, {"state": "the saddle", "is": "a saddle", "energy_eV": 1.52, "lengths_Å": {"H116–N5": 1.32, "N114–Ga1": 1.99, "N114–H116": 1.4}, "angles_deg": {"N114–H116–N5": 137, "H116–N114–Ga1": 69}, "imaginary_wavenumber_per_cm": 1592, "stiff_vibrations_per_cm": [1366, 1618, 3532], "bonded_neighbours_Å": {"Ga1": "N22 1.92, N21 1.94, N5 1.96, N114 1.99, H116 1.98", "N5": "H116 1.32, Ga26 1.89, Ga25 1.91, Ga1 1.96", "N114": "H115 1.01, Ga1 1.99, Ga2 2.01", "H116": "N5 1.32, Ga1 1.98"}, "bader_charges_e": {"Ga1": 1.65, "N5": -1.62, "N114": -1.38, "H116": 0.46}, "gap_eV": {"r²SCAN+rVV10": 2.63, "HSE06-D3(BJ)": 3.44}, "dipole_e_Å": 0.37, "other_bonds_since_the_reactants": "Ga3–N114 parted"}, {"state": "the path's end", "is": "a minimum", "energy_eV": 0.39, "lengths_Å": {"H116–N5": 1.02, "N114–Ga1": 1.94, "N114–H116": 2.82}, "stiff_vibrations_per_cm": [3442, 3531], "bonded_neighbours_Å": {"Ga1": "N22 1.94, N114 1.94, N5 1.99, N21 2.02", "N5": "H116 1.02, Ga26 1.92, Ga25 1.93, Ga1 1.99", "N114": "H115 1.01, Ga1 1.94, Ga2 1.94", "H116": "N5 1.02"}, "bader_charges_e": {"Ga1": 1.64, "N5": -1.48, "N114": -1.4, "H116": 0.36}, "gap_eV": {"r²SCAN+rVV10": 2.02, "HSE06-D3(BJ)": 2.9}, "dipole_e_Å": 0.25, "other_bonds_since_the_reactants": "Ga3–N114 parted"}]}, "structures": {"about": "Positions in Å of the reacting groups and the atoms that hold them, with the vacuum along +z. The slab is periodic in its plane, so two bonded atoms may be printed a cell apart. The minima and saddles are r²SCAN+rVV10's.", "the path's start": "Ga1 1.62 2.70 13.66; Ga2 4.75 2.53 13.99; N5 1.60 4.51 13.90; N21 0.01 1.91 13.01; N22 3.19 1.92 12.97; Ga25 0.00 5.12 13.10; Ga26 3.14 5.12 13.02; N114 4.47 2.04 15.75; H115 4.59 1.04 15.91; H116 4.98 2.53 16.47", "the saddle": "Ga1 1.70 2.50 13.83; Ga2 4.50 2.61 13.98; N5 1.67 4.46 13.92; N21 0.02 1.90 13.05; N22 3.18 1.88 12.79; Ga25 0.04 5.10 13.14; Ga26 3.14 5.14 12.95; N114 3.00 2.81 15.30; H115 2.97 2.46 16.25; H116 2.34 4.00 14.96", "the path's end": "Ga1 1.81 2.51 14.01; Ga2 4.55 2.51 14.01; N5 1.60 4.48 13.86; N21 0.09 1.94 13.11; N22 3.18 1.90 12.78; Ga25 -0.03 5.12 13.04; Ga26 3.18 5.12 12.96; N114 3.18 2.47 15.39; H115 3.18 1.73 16.08; H116 1.65 4.78 14.83"}, "notes_on_the_results": {"doubts": ["As relaxed, the surface differs from the surface as it was built and described: it has gained 1 Ga–N bond."]}, "run_times": ["relaxations with the learned potential PET-MAD and D3(BJ) (116 atoms): 81 s on 8 vCPUs (AMD EPYC).", "search for the step's paths with the learned potential PET-MAD and D3(BJ) (116 atoms): 2,297 s on 16 vCPUs (AMD EPYC).", "r²SCAN+rVV10 relaxation in our DFT code, with the learned potential PET-MAD choosing the steps, 3 runs (116 atoms): 46 to 166 s each on 16 vCPUs (AMD EPYC, AMD EPYC 9755).", "r²SCAN+rVV10 single point in our DFT code, with a search for lower electronic states, 7 runs (116 atoms): 92 to 347 s each on 16 vCPUs (AMD EPYC, Intel Xeon).", "r²SCAN+rVV10 search for saddles and their ends in our DFT code, with the learned potential PET-MAD choosing the steps (116 atoms): 1,203 s on 16 vCPUs (AMD EPYC).", "rev-vdW-DF2 single point in our DFT code, with a search for lower electronic states (116 atoms): 80 s on 16 vCPUs (AMD EPYC).", "RPBE single point in our DFT code, with a search for lower electronic states (116 atoms): 67 s on 16 vCPUs (AMD EPYC).", "HSE06-D3(BJ) single point in our DFT code, with a search for lower electronic states (116 atoms): 27 s on one H100.", "ωB97M-V single point in our DFT code, with a search for lower electronic states (116 atoms): 60 s on one H100.", "rev-vdW-DF2 single points on 2 structures in our DFT code, with a search for lower electronic states (116 atoms): 146 s on 16 vCPUs (AMD EPYC).", "RPBE single points on 2 structures in our DFT code, with a search for lower electronic states (116 atoms): 152 s on 16 vCPUs (AMD EPYC).", "HSE06-D3(BJ) single points on 2 structures in our DFT code, with a search for lower electronic states (116 atoms): 52 s on one H100.", "ωB97M-V single points on 2 structures in our DFT code, with a search for lower electronic states (116 atoms): 123 s on one H100.", "r²SCAN+rVV10 force constants by finite differences in our DFT code, 3 runs (116 atoms): 828 to 2,276 s each on 16 vCPUs (AMD EPYC, Intel Xeon).", "search for the lowest product with the learned potential PET-MAD and D3(BJ) (116 atoms): 380 s on 16 vCPUs (AMD EPYC)."]}